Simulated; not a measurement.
{"material": "amorphous In₈₄Si₁₆ oxide", "family": "amorphous oxide semiconductors", "design": {"base": "In", "second": "Si", "second_percent": 16, "third": null, "third_percent": 0, "fourth": null, "fourth_percent": 0}, "nominal_atomic_percent": {"In": 32.56, "O": 61.24, "Si": 6.2}, "method": "One cell of this glass, which learned potentials quenched from the melt and DFT then relaxed. One cell's values scatter about the glass's. Springs kept the hot anions from pairing. So fast a quench leaves more disorder than a real glass has, and the composition may really crystallise or unmix. VASP then calculated the cells in r²SCAN+rVV10 at one k-point, without spin. A cell counts as relaxed if no force is over 0.15 eV/Å. A learned potential proposes how the ions follow a strain or a field, and directions in which it slides are pinned. That can leave one cell's modulus a fifth too high. The moduli are Voigt's averages, an upper bound. Neighbours are counted within 1.32 times the cation's usual distance to its three nearest anions, and their means are over the cations. The mean bond length averages each kind of bond's median. The formation energy is from the elements' crystals and molecules, whose runs had their own cutoff and k-meshes, with no correction. The electrons' responses are plain r²SCAN's. ε∞ is from our DFT code, by perturbation theory on a 3×3×3 mesh, with the cells as VASP had relaxed them. The ions' part of κ is VASP's, with Born charges from a finite field at one k-point. The spectrum is VASP's, of independent electrons on a 3×3×3 mesh, with the empty bands raised by HSE06's shift. Tauc's line is fitted where α is 30,000 to 200,000 per cm, and no gap is given where it ends well below the cells' lowest transitions. The index is at 633 nm, from our DFT code's ε∞, with that spectrum's dispersion.", "check_against_measurements": {"summary": "Against measurements on dense films and bulk glasses of oxides and oxynitrides, this method's mean error, and its root-mean-square error in a change, were: density 1% low and 5% (45 cases); Young's modulus 18% low and 21% (29 cases); index 1% high and 3% (34 cases); dielectric constant κ 3% low and 37% (76 cases); Tauc gap 13% low and 23% (31 cases, and 1 with no value). Over amorphous materials of all sorts, they were 1% high and 2% for 50 bond lengths, and 1% high and 13% for 53 coordination numbers. No formation energy or thermal conductivity was compared. Those cases had ε∞ from VASP's finite field at one k-point, so the index and κ with our DFT code's ε∞ haven't been compared with measurements.", "properties": {"density": {"bar": "met", "least_change_taken_as_resolved": "12%"}, "Young's modulus": {"bar": "missed, with an error in a change of 21% (23% among films), against a bar of 11% and 64% for predicting no change", "least_change_taken_as_resolved": "26%"}, "refractive index": {"bar": "missed, with an error in a change of 4.1% among films, against a bar of 3.5% and 19% for predicting no change", "least_change_taken_as_resolved": "7%"}, "dielectric constant κ": {"bar": "missed, with an error in a change of 37% (45% among films), against a bar of 15% and 90% for predicting no change", "least_change_taken_as_resolved": "57%"}, "mean bond length": {"bar": "missed, with an error in a change of 2.7% among films, against a bar of 2% and 22% for predicting no change", "least_change_taken_as_resolved": "4%"}, "mean coordination number": {"bar": "missed, with an error in a change of 13% (15% among films), against a bar of 10% and 69% for predicting no change", "least_change_taken_as_resolved": "17%"}}}, "atoms_in_the_cell": {"In": 32, "O": 60, "Si": 6}, "density_g_per_cm3": 6.198, "youngs_modulus_gpa": 98.686, "mean_coordination": 5.395, "mean_bond_length_angstrom": 2.109, "formation_energy_ev_per_atom": -1.989, "static_dielectric_constant": 13.489, "refractive_index": 2.061, "bulk_modulus_gpa": 105.115, "shear_modulus_gpa": 36.727, "electronic_dielectric_constant": 4.05, "hse06_gap_between_levels_at_gamma_ev": 2.579, "failures": [], "structure_from_the_learned_potential": {"cubic_cell_side_angstrom": 10.895, "positions_angstrom": {"In": [[4.935, 3.04, 5.288], [5.738, 0.91, 7.531], [2.537, 5.638, 6.106], [5.659, 5.156, 7.358], [6.828, 0.769, 4.058], [4.107, 10.335, 2.692], [8.51, 4.808, 8.982], [2.235, 5.162, 9.177], [5.638, 10.047, 10.68], [0.071, 3.586, 6.625], [10.368, 7.512, 10.353], [5.587, 8.87, 5.712], [2.79, 7.92, 0.425], [4.469, 5.994, 3.382], [1.588, 4.884, 1.424], [2.15, 1.009, 6.27], [1.927, 10.136, 9.01], [9.324, 6.396, 3.216], [7.213, 1.699, 0.454], [1.331, 7.8, 3.208], [3.602, 2.248, 9.189], [10.367, 7.179, 6.734], [6.981, 3.827, 2.605], [10.211, 10.717, 6.318], [1.2, 0.096, 1.181], [0.248, 2.112, 9.553], [5.266, 5.121, 0.023], [4.651, 7.79, 8.621], [7.825, 8.488, 8.124], [9.945, 1.944, 3.702], [9.34, 9.717, 3.092], [4.168, 2.406, 1.63]], "O": [[9.605, 9.085, 1.025], [9.425, 9.271, 9.391], [9.271, 8.911, 6.572], [0.747, 2.902, 2.982], [2.961, 2.283, 4.823], [3.716, 9.321, 9.867], [5.618, 7.707, 3.962], [6.376, 8.463, 9.611], [1.294, 6.3, 10.601], [5.563, 1.172, 9.583], [3.026, 3.99, 2.813], [9.88, 3.292, 8.371], [5.385, 0.553, 1.34], [0.149, 3.662, 0.408], [7.676, 4.572, 7.003], [9.024, 4.436, 2.246], [7.756, 7.354, 2.34], [9.164, 6.005, 5.303], [10.779, 0.227, 2.745], [4.98, 10.545, 4.535], [1.649, 10.023, 5.49], [0.264, 6.23, 2.314], [8.011, 1.862, 2.572], [7.002, 4.64, 4.51], [5.893, 3.225, 0.768], [6.499, 1.794, 5.851], [7.253, 9.698, 3.216], [5.455, 2.48, 3.372], [5.793, 5.484, 1.976], [1.293, 8.38, 7.528], [1.812, 3.236, 8.348], [3.979, 6.595, 10.261], [0.754, 5.576, 7.27], [10.356, 8.172, 4.014], [2.209, 7.482, 5.133], [3.641, 5.941, 7.815], [8.516, 3.268, 10.766], [2.361, 9.262, 2.109], [6.642, 10.0, 7.098], [2.881, 6.608, 2.194], [2.798, 1.022, 2.216], [9.338, 5.692, 10.839], [1.09, 9.047, 10.614], [6.474, 5.213, 9.291], [1.408, 4.344, 4.991], [4.767, 3.184, 7.465], [3.522, 0.625, 7.731], [2.043, 1.062, 10.264], [6.122, 7.261, 7.085], [0.295, 1.693, 5.647], [0.573, 0.445, 7.933], [5.359, 8.727, 1.611], [9.324, 3.44, 5.201], [9.234, 6.789, 8.472], [3.372, 3.85, 10.722], [8.925, 0.31, 4.721], [7.764, 10.726, 10.824], [10.285, 0.576, 10.793], [4.391, 5.115, 5.26], [3.758, 8.792, 6.811]], "Si": [[9.293, 10.173, 10.733], [2.237, 8.718, 6.249], [6.528, 8.307, 2.692], [9.531, 4.254, 0.691], [8.263, 4.626, 5.501], [1.995, 3.258, 3.907]]}}, "structure_relaxed_by_dft": {"cubic_cell_side_angstrom": 10.876, "positions_angstrom": {"In": [[4.922, 3.027, 5.283], [5.733, 0.919, 7.523], [2.535, 5.627, 6.089], [5.646, 5.153, 7.336], [6.814, 0.767, 4.045], [4.102, 10.314, 2.699], [8.488, 4.808, 8.968], [2.204, 5.158, 9.137], [5.633, 10.024, 10.662], [0.062, 3.581, 6.609], [10.347, 7.5, 10.352], [5.593, 8.86, 5.704], [2.801, 7.915, 0.429], [4.463, 5.968, 3.378], [1.604, 4.867, 1.396], [2.147, 1.02, 6.275], [1.93, 10.123, 8.997], [9.324, 6.361, 3.218], [7.183, 1.698, 0.441], [1.332, 7.778, 3.197], [3.595, 2.251, 9.182], [10.358, 7.176, 6.726], [6.97, 3.816, 2.595], [10.199, 10.702, 6.297], [1.198, 0.09, 1.185], [0.252, 2.105, 9.528], [5.253, 5.124, 0.029], [4.655, 7.774, 8.607], [7.822, 8.476, 8.109], [9.923, 1.941, 3.679], [9.312, 9.681, 3.094], [4.15, 2.398, 1.631]], "O": [[9.587, 9.069, 1.022], [9.423, 9.267, 9.366], [9.259, 8.898, 6.555], [0.746, 2.901, 2.951], [2.956, 2.272, 4.814], [3.718, 9.309, 9.848], [5.588, 7.693, 3.955], [6.379, 8.438, 9.6], [1.286, 6.3, 10.568], [5.554, 1.18, 9.579], [3.034, 3.987, 2.815], [9.859, 3.29, 8.356], [5.38, 0.544, 1.349], [0.15, 3.658, 0.379], [7.656, 4.552, 6.996], [9.023, 4.409, 2.253], [7.763, 7.345, 2.357], [9.157, 5.987, 5.308], [10.751, 0.217, 2.737], [4.963, 10.533, 4.546], [1.647, 10.012, 5.481], [0.269, 6.214, 2.284], [7.994, 1.855, 2.553], [6.984, 4.638, 4.497], [5.862, 3.226, 0.758], [6.497, 1.794, 5.841], [7.217, 9.68, 3.204], [5.442, 2.479, 3.365], [5.805, 5.49, 1.975], [1.296, 8.376, 7.526], [1.811, 3.22, 8.308], [3.973, 6.587, 10.245], [0.758, 5.571, 7.263], [10.346, 8.143, 4.022], [2.198, 7.468, 5.128], [3.634, 5.937, 7.8], [8.488, 3.269, 10.744], [2.365, 9.243, 2.119], [6.636, 9.991, 7.102], [2.884, 6.591, 2.185], [2.785, 1.017, 2.222], [9.308, 5.692, 10.838], [1.094, 9.048, 10.614], [6.453, 5.198, 9.273], [1.402, 4.332, 4.978], [4.749, 3.178, 7.462], [3.52, 0.618, 7.73], [2.048, 1.069, 10.256], [6.13, 7.25, 7.059], [0.296, 1.693, 5.624], [0.565, 0.449, 7.927], [5.339, 8.691, 1.595], [9.302, 3.426, 5.184], [9.227, 6.78, 8.465], [3.326, 3.856, 10.722], [8.898, 0.304, 4.708], [7.747, 10.71, 10.792], [10.264, 0.593, 10.781], [4.391, 5.098, 5.26], [3.763, 8.773, 6.798]], "Si": [[9.279, 10.164, 10.711], [2.24, 8.708, 6.24], [6.507, 8.278, 2.683], [9.515, 4.244, 0.688], [8.244, 4.614, 5.494], [1.99, 3.245, 3.891]]}}, "run_times": ["r²SCAN response to a field in our DFT code, 4 runs (98 atoms): 25 to 30 s each on one H100."]}